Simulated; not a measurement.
{"series": "Fluorite oxides with 2 Ca on cation sites and 2 anion vacancies, in a cell of 32 formula units, as a (001) film at +2% strain", "what_changes": "the host", "about": "These values are gathered from the members' own records, and the series may have further members that aren't given here. A pair of members is compared in the methods that have both. The methods disagree on it if two put it in opposite orders, each by more than any stated margin, and it's otherwise too close to tell if one is within that margin. Signs are counted likewise. A percentage is null where the mean size is within the margin. Agreement between methods doesn't show that they're right.", "quantities": [{"quantity": "the monoclinic (P2₁/c) phase's energy over that of the polar phase in the film's named orientation, in meV per formula unit", "methods_and_checks": ["DFT, from structures that the learned potential PET-MAD proposed. Each semilocal functional has its own relaxations, and any other method is a single point on those of r²SCAN+rVV10. A film is a bulk cell, strained from its own composition's stress-free polar phase. This phase takes its lowest orientation on that plane in r²SCAN+rVV10, while the polar one that it's set against isn't turned. The other methods mostly keep that orientation, which needn't be their lowest. The nearest checks against measurements follow, for r²SCAN+rVV10. The tetragonal phase's energy over the monoclinic's at 0 K, against the heats of that change in hot HfO2 and ZrO2: 28% too high on 2 values (mark 30%); the change is 98% off. This missed our marks. Whether the dopants with which one lab found a high remanent polarisation (Y, La, Sr, Ba, Nd, Sm and Er) favour polar over monoclinic HfO2, at 6.25%, more than those with a low one (Al, Ga, In, Mg, Co and Ni): 42 of 42 pairs go the right way. This met our marks. The order within either group wasn't tested. Which way HfO2's phases move with more Y, Sr, Ba, Mg or Ce, against experiment: 5 of 6 go the right way. This met our marks. The wrong one is Mg's."], "members": [{"member": "Hf0.5Zr0.5O2", "r²SCAN": -68.9, "PBEsol": -69.2, "LDA": -58.5, "HSE06": -79.1}, {"member": "HfO2", "r²SCAN": -73.5, "PBEsol": -72.6, "LDA": -63.4}, {"member": "ZrO2", "note": "The polar phase isn't kept in LDA. Its own record lists a doubt. The cell that is listed as the polar phase is strongly distorted, and lies 40% of the way to the tetragonal phase.", "r²SCAN": -67.0, "PBEsol": -66.9, "HSE06": -81.7}]}, {"quantity": "the tetragonal (P4₂/nmc) phase's energy over that of the polar phase in the film's named orientation, in meV per formula unit", "methods_and_checks": ["DFT, from structures that the learned potential PET-MAD proposed. Each semilocal functional has its own relaxations, and any other method is a single point on those of r²SCAN+rVV10. A film is a bulk cell, strained from its own composition's stress-free polar phase. This phase takes its lowest orientation on that plane in r²SCAN+rVV10, while the polar one that it's set against isn't turned. The other methods mostly keep that orientation, which needn't be their lowest. The nearest checks against measurements follow, for r²SCAN+rVV10. The tetragonal phase's energy over the monoclinic's at 0 K, against the heats of that change in hot HfO2 and ZrO2: 28% too high on 2 values (mark 30%); the change is 98% off. This missed our marks. Whether the dopants with which one lab found a high remanent polarisation (Y, La, Sr, Ba, Nd, Sm and Er) favour polar over monoclinic HfO2, at 6.25%, more than those with a low one (Al, Ga, In, Mg, Co and Ni): 42 of 42 pairs go the right way. This met our marks. The order within either group wasn't tested. Which way HfO2's phases move with more Y, Sr, Ba, Mg or Ce, against experiment: 5 of 6 go the right way. This met our marks. The wrong one is Mg's."], "members": [{"member": "Hf0.5Zr0.5O2", "note": "Its own record lists a doubt. The cell that is listed as tetragonal is so only on average. It has distorted with the cell's own period, and only 31% of the Hf and Zr that could have eight bonds keep them. An undistorted tetragonal phase would lie higher.", "r²SCAN": -0.6, "PBEsol": -0.6, "LDA": -3.8, "HSE06": -2.2}, {"member": "HfO2", "note": "Its own record lists a doubt. The cell that is listed as tetragonal is so only on average. It has distorted with the cell's own period, and only 27% of the Hf and Zr that could have eight bonds keep them. An undistorted tetragonal phase would lie higher.", "r²SCAN": 6.3, "PBEsol": 5.7, "LDA": 5.1, "HSE06": 3.6}, {"member": "ZrO2", "note": "The polar phase isn't kept in LDA. Its own record lists a doubt. The cell that is listed as the polar phase is strongly distorted, and lies 40% of the way to the tetragonal phase. The cell that is listed as tetragonal is so only on average. It has distorted with the cell's own period, and only 36% of the Hf and Zr that could have eight bonds keep them. An undistorted tetragonal phase would lie higher.", "r²SCAN": 13.8, "PBEsol": 7.7, "HSE06": 13.1}]}, {"quantity": "the best-oriented polar phase's energy over that of the polar phase in the film's named orientation, in meV per formula unit", "methods_and_checks": ["DFT, from structures that the learned potential PET-MAD proposed. Each semilocal functional has its own relaxations, and any other method is a single point on those of r²SCAN+rVV10. A film is a bulk cell, strained from its own composition's stress-free polar phase. This phase takes its lowest orientation on that plane in r²SCAN+rVV10, while the polar one that it's set against isn't turned. The other methods mostly keep that orientation, which needn't be their lowest. The nearest checks against measurements follow, for r²SCAN+rVV10. The tetragonal phase's energy over the monoclinic's at 0 K, against the heats of that change in hot HfO2 and ZrO2: 28% too high on 2 values (mark 30%); the change is 98% off. This missed our marks. Whether the dopants with which one lab found a high remanent polarisation (Y, La, Sr, Ba, Nd, Sm and Er) favour polar over monoclinic HfO2, at 6.25%, more than those with a low one (Al, Ga, In, Mg, Co and Ni): 42 of 42 pairs go the right way. This met our marks. The order within either group wasn't tested. Which way HfO2's phases move with more Y, Sr, Ba, Mg or Ce, against experiment: 5 of 6 go the right way. This met our marks. The wrong one is Mg's."], "members": [{"member": "Hf0.5Zr0.5O2", "r²SCAN+rVV10": -18.1, "PBEsol": -16.9, "LDA": -17.3, "HSE06": -16.1}, {"member": "HfO2", "r²SCAN+rVV10": -19.1, "r²SCAN": -18.4, "LDA": -18.2, "HSE06": -13.6}, {"member": "ZrO2", "note": "The polar phase isn't kept in LDA. Its own record lists a doubt. The cell that is listed as the polar phase is strongly distorted, and lies 40% of the way to the tetragonal phase.", "r²SCAN": -18.8, "PBEsol": -17.0, "HSE06": -19.7}]}, {"quantity": "the polar phase's gap, in eV", "methods_and_checks": ["DFT, from structures that the learned potential PET-MAD proposed. Each semilocal functional has its own relaxations, and any other method is a single point on those of r²SCAN+rVV10. A film is a bulk cell, strained from its own composition's stress-free polar phase. The gap counts a defect's level. The nearest checks against measurements follow. The HSE06 gap, against a film of Hf0.5Zr0.5O2: 6% too high on 1 value (mark 10%). This met our marks."], "members": [{"member": "Hf0.5Zr0.5O2", "r²SCAN+rVV10": 3.89, "r²SCAN": 3.97, "PBEsol": 3.5, "LDA": 3.46, "HSE06": 5.03}, {"member": "HfO2", "r²SCAN+rVV10": 3.96, "r²SCAN": 4.06, "PBEsol": 3.57, "LDA": 3.51, "HSE06": 5.11}, {"member": "ZrO2", "note": "The polar phase isn't kept in LDA. Its own record lists a doubt. The cell that is listed as the polar phase is strongly distorted, and lies 40% of the way to the tetragonal phase.", "r²SCAN+rVV10": 4.14, "r²SCAN": 4.17, "PBEsol": 3.68, "HSE06": 5.27}], "agreement": {"margin": 0.03, "all methods": {"on_each_member's_sign": {"agree": 3, "disagree": 0}, "on_each_pair's_order": {"agree": 3, "disagree": 0}}, "r²SCAN against r²SCAN+rVV10": {"on_each_member's_sign": {"agree": 3, "disagree": 0}, "on_each_pair's_order": {"agree": 3, "disagree": 0}, "mean_difference": 0.07, "mean_absolute_difference_as_percent_of_the_mean_size": 1.8, "mean_absolute_difference_in_changes_between_members_as_percent_of_their_mean_size": 28.0}, "PBEsol against r²SCAN+rVV10": {"on_each_member's_sign": {"agree": 3, "disagree": 0}, "on_each_pair's_order": {"agree": 3, "disagree": 0}, "mean_difference": -0.413, "mean_absolute_difference_as_percent_of_the_mean_size": 10.3, "mean_absolute_difference_in_changes_between_members_as_percent_of_their_mean_size": 28.0}, "HSE06 against r²SCAN+rVV10": {"on_each_member's_sign": {"agree": 3, "disagree": 0}, "on_each_pair's_order": {"agree": 3, "disagree": 0}, "mean_difference": 1.14, "mean_absolute_difference_as_percent_of_the_mean_size": 28.5, "mean_absolute_difference_in_changes_between_members_as_percent_of_their_mean_size": 8.0}, "LDA against r²SCAN+rVV10": {"on_each_member's_sign": {"agree": 2, "disagree": 0}, "on_each_pair's_order": {"agree": 1, "disagree": 0}, "mean_difference": -0.44, "mean_absolute_difference_as_percent_of_the_mean_size": 11.2, "mean_absolute_difference_in_changes_between_members_as_percent_of_their_mean_size": 28.6}}}, {"quantity": "the barrier to uniform reversal across the cation planes, in meV per formula unit", "methods_and_checks": ["DFT, from structures that the learned potential PET-MAD proposed. Each semilocal functional has its own relaxations, and any other method is a single point on those of r²SCAN+rVV10. A film is a bulk cell, strained from its own composition's stress-free polar phase. A barrier is its top over the starting state, so it leaves out the larger climb from any lower structure on the way. Barriers have no measured values. The nearest checks against measurements follow, for r²SCAN+rVV10. The steepest slope of a uniform reversal's energy against its polarisation, on the route where it's least, against the coercive fields along c of (111) HfO2 films with Ce, Y or Zr: 7.7 times as large on 5 values (mark 50%). This missed our marks. Films switch by nuclei and moving walls."], "members": [{"member": "Hf0.5Zr0.5O2", "r²SCAN+rVV10": 144.7, "r²SCAN": 158.7, "PBEsol": 144.2, "LDA": 137.2, "HSE06": 174.4}, {"member": "HfO2", "r²SCAN+rVV10": 156.4, "r²SCAN": 170.7, "PBEsol": 155.3, "LDA": 148.2, "HSE06": 185.7}, {"member": "ZrO2", "note": "The polar phase isn't kept in LDA. Its own record lists a doubt. The cell that is listed as the polar phase is strongly distorted, and lies 40% of the way to the tetragonal phase.", "r²SCAN": 162.4, "PBEsol": 148.6, "HSE06": 180.7}]}, {"quantity": "the barrier on the lowest free path found, in meV per formula unit", "methods_and_checks": ["DFT, from structures that the learned potential PET-MAD proposed. Each semilocal functional has its own relaxations, and any other method is a single point on those of r²SCAN+rVV10. A film is a bulk cell, strained from its own composition's stress-free polar phase. A barrier is its top over the starting state, so it leaves out the larger climb from any lower structure on the way. On a free path the rows of atoms needn't reverse in step, so its barrier depends on the cell's size. The main method is r²SCAN+rVV10. The other methods have only the saddle that is highest in the main one. Barriers have no measured values. The nearest checks against measurements follow, for r²SCAN+rVV10. The steepest slope of a uniform reversal's energy against its polarisation, on the route where it's least, against the coercive fields along c of (111) HfO2 films with Ce, Y or Zr: 7.7 times as large on 5 values (mark 50%). This missed our marks. Films switch by nuclei and moving walls."], "members": [{"member": "Hf0.5Zr0.5O2", "note": "Its rows are in step at its top. Not every route had a reversed state to search towards. Its own record lists a doubt. The structure found as the free path's top lies no higher than an end of its path in HSE06 (25.6 meV per formula unit), so it's no top there, and isn't given as a barrier.", "r²SCAN+rVV10": 32.0, "r²SCAN": 26.7, "PBEsol": 30.7, "LDA": 38.4}, {"member": "HfO2", "note": "Its rows are in step at its top. Its own record lists a doubt. In r²SCAN no saddle was found near the free path's top, so it has no value there. In PET-MAD the free path passes through a structure 34 meV per formula unit below both polar states. The barrier that is given counts from the start, and the climb out of that structure is larger. The structure found as the free path's top lies no higher than an end of its path in HSE06 (29.3 meV per formula unit), so it's no top there, and isn't given as a barrier.", "r²SCAN+rVV10": 32.0, "PBEsol": 31.2, "LDA": 38.4}, {"member": "ZrO2", "note": "The polar phase isn't kept in LDA. Its rows are in step at its top. Not every route had a reversed state to search towards. Its own record lists a doubt. The cell that is listed as the polar phase is strongly distorted, and lies 40% of the way to the tetragonal phase.", "r²SCAN": 16.7, "PBEsol": 20.5, "HSE06": 16.2}]}, {"quantity": "the polarisation that reverses across the cation planes, in μC/cm²", "methods_and_checks": ["DFT, from structures that the learned potential PET-MAD proposed. Each semilocal functional has its own relaxations, and any other method is a single point on those of r²SCAN+rVV10. A film is a bulk cell, strained from its own composition's stress-free polar phase. The nearest checks against measurements follow, for r²SCAN+rVV10. The polarisation by the tetragonal route, against spontaneous ones inferred from Y-doped HfO2 films: 12% off on 3 values (mark 20%). This met our marks. That polarisation, against √3 times the remanent one of (111) HfO2 films with Ce, Y or Zr: 2.1 times as large on 5 values (mark 20%); the changes are 46% off; 2 of 2 go the right way. This missed our marks. A remanent value counts only the part of a film that is polar and switches."], "members": [{"member": "Hf0.5Zr0.5O2", "r²SCAN+rVV10": 66.1, "r²SCAN": 67.9, "PBEsol": 65.8, "LDA": 64.5}, {"member": "HfO2", "r²SCAN+rVV10": 66.9, "r²SCAN": 68.8, "PBEsol": 66.6, "LDA": 65.1}, {"member": "ZrO2", "note": "The polar phase isn't kept in LDA. Its own record lists a doubt. The cell that is listed as the polar phase is strongly distorted, and lies 40% of the way to the tetragonal phase.", "r²SCAN": 76.0, "PBEsol": 75.0}]}]}